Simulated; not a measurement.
{"formula": "ScVO2(SeO3)2", "space_group": "P2_1/c", "property": "Bader charges", "method": {"name": "r²SCAN, with Bader's analysis of the density", "program": "our DFT code", "known_error": "In our tests on over 100 crystals, our DFT code's and VASP's mean charges of an element differed by 0.01 e in the median, and by about 0.3 e at most, in perchlorates, where our DFT code's match a calculation with all the electrons."}, "notes": ["Sites are numbered by element in the order of the structure's list, and are given only where an element's atoms differ by 0.05 e or more.", "A Bader charge is not an oxidation state: in a salt it's usually smaller, and in an alloy it also counts how the atoms share the space.", "Our own script averages the atoms' charges, and gives any maximum of the density on a bond between two like atoms of a non-metal or metalloid to those atoms.", "The remaining notes are on the crystal's structure and ground state.", "In our tests on thirteen oxides of pentavalent V, the gap in r²SCAN was from 13% narrower than the measured one to 30% wider, and more often wider."], "structure": {"cell": {"a": 9.005, "b": 5.138, "c": 15.037, "beta": 110.46}, "sites": [["Sc", "4e", 0.1927, 0.1954, 0.1105], ["V", "4e", 0.3715, 0.6472, 0.0162], ["Se", "4e", 0.06, 0.1942, 0.3697], ["Se", "4e", 0.3939, 0.7092, 0.8045], ["O", "4e", 0.0023, 0.5219, 0.5997], ["O", "4e", 0.1072, 0.5123, 0.1645], ["O", "4e", 0.1593, 0.0801, 0.4841], ["O", "4e", 0.2959, 0.7268, 0.8839], ["O", "4e", 0.3001, 0.6107, 0.5609], ["O", "4e", 0.3193, 0.0662, 0.2475], ["O", "4e", 0.4167, 0.0972, 0.6266], ["O", "4e", 0.4403, 0.2122, 0.4597]], "relaxed_in": "r²SCAN", "starting_structure": "a measured one from the Crystallography Open Database"}, "values": {"mean_charges_e": {"Sc": 2.19, "V": 2.3, "Se": 2.15, "O": -1.1}, "charges_of_unlike_sites_e": {"O1": -1.18, "O2": -1.18, "O3": -1.19, "O4": -1.08, "O5": -0.97, "O6": -1.16, "O7": -1.15, "O8": -0.88}, "mean_basin_volumes_Å3": {"Sc": 8.6, "V": 6.6, "Se": 15.8, "O": 14.5}}, "ground_state": {"method": "r²SCAN", "program": "our DFT code", "energy_above_hull_meV_per_atom": 0, "magnetic_order": "none"}, "notes_on_the_results": {"notes": ["The remaining notes are on the crystal's structure and ground state.", "Another structure of this formula, a measured one (COD 4336279) in space group P2_1/c too but with its atoms arranged differently, lies 7 meV per atom above the crystal."]}, "run_times": {"this_property": ["Our DFT code, r²SCAN single point with Bader charges (48 atoms, 60 k-points): 39 s on 16 vCPUs (AMD EPYC)."]}}